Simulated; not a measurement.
{"formula": "TiMnRh2", "space_group": "P4/mmm", "property": "orbital make-up of the electronic states", "method": {"name": "r²SCAN, with Löwdin's projections of the states", "program": "our DFT code", "known_error": "In our tests on 61 crystals, our DFT code and VASP agreed within 0.05 eV on a centre and 1 point on a share nine times in ten, but another choice of orbitals often changes a share by 10 to 60% of itself, and typically moves a centre by 0.1 eV, or by 0.3 for an early metal's d and 0.7 for a metal's p."}, "notes": ["Our DFT code projects the states on free atoms' orbitals, made orthogonal by Löwdin's method, and our own script averages over energy, so counts and shares are approximate.", "A shell's centre is the mean energy of the middle 80% of its filled states, over all its element's atoms, and its marks are the means around their 10% and 90% points. Its count includes its share of the bonds, so a formally empty shell has one too.", "Energies are from the Fermi level, and states are counted down to −12 eV, or −17 for Ti 3d. A shell may have gaps between its marks, so its centre is a mean and needn't be a level. Weight in a distant band can pull a mark far out, and the centre too.", "Densities of states are of both spins, and are converged to about 5%, except beside narrow peaks and in dips. Those at the Fermi level are averaged over about 0.1 eV, so beside a steep edge they take in its tail.", "The rest of the states lies in shells that aren't named, such as most elements' outer s, or in no orbital, as between the atoms. Most metals' empty p shells aren't projected on, so their neighbours' counts and shares take in part of that weight.", "The remaining notes are on the crystal's structure and ground state.", "r²SCAN can give a metal moments that are too large, or that the real one lacks, and can choose the wrong order."], "caution": "The crystal's structure or ground state is in some doubt; see the notes after the results.", "values": {"filled_shells": {"Ti 3d": {"electrons_per_atom": 2.7, "centre_eV": -2.99, "lower_mark_eV": -4.9, "upper_mark_eV": -0.8}, "Mn 3d": {"electrons_per_atom": 5.5, "centre_eV": -3.09, "lower_mark_eV": -4.9, "upper_mark_eV": -1.4}, "Rh 4d": {"electrons_per_atom": 8.4, "centre_eV": -3.25, "lower_mark_eV": -4.9, "upper_mark_eV": -1.5}}, "states_at_the_fermi_level_per_eV_per_atom": 0.21, "mean_states_per_eV_per_atom_in_ranges_from_the_fermi_level": {"−1.5 to 0 eV": 0.59, "−0.3 to 0 eV": 0.15, "0 to 0.3 eV": 0.33, "0 to 1.5 eV": 1.1}, "shares_at_the_fermi_level_percent": {"Rh 4d": 39, "Ti 3d": 26, "Mn 3d": 5, "the rest": 30}, "states_at_the_fermi_level_per_eV_per_atom_of_its_element": {"Ti 3d": 0.22, "Mn 3d": 0.038, "Rh 4d": 0.16}}, "structure": {"cell": {"a": 3.097, "c": 6.037}, "sites": [["Ti", "1a", 0, 0, 0], ["Mn", "1b", 0, 0, 0.5], ["Rh", "2h", 0.5, 0.5, 0.2416]], "relaxed_in": "r²SCAN", "starting_structure": "a calculated one from the Open Quantum Materials Database"}, "ground_state": {"method": "r²SCAN", "program": "our DFT code", "energy_above_hull_meV_per_atom": 7, "magnetic_order": "antiferromagnetic", "kind_of_order_is_decided_in_this_method": false}, "notes_on_the_results": {"notes": ["Within 1.5 eV of the Fermi level the density of states, per eV and atom and averaged over about 0.1 eV, is highest (1.69) at +0.95 eV. Within 1.5 eV of the Fermi level it is lowest (0.15) at −0.10 eV.", "The remaining notes are on the crystal's structure and ground state.", "The crystal lies 7 meV per atom above another structure of this formula, one from the Materials Project in space group Fm-3m.", "The magnetic order is undecided, since the lowest states are too close to rank with confidence."]}, "run_times": {"this_property": ["Our DFT code, r²SCAN single point with density of states (8 atoms, 363 k-points, 2,646-point k-mesh for the density of states, spin-polarised): 17 s on 16 vCPUs (AMD EPYC)."]}}